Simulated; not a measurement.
{"formula": "C6H14N4O4S", "space_group": "C2/c", "property": "band gap", "method": {"name": "HSE06, without phonons or spin–orbit coupling, but for the values that name the coupling", "program": "dft", "known_error": "In our tests on crystals of molecules or rare-gas atoms, HSE06's gap was 2 to 4.6 eV narrower than our G₀W₀'s and 3.8 narrower than one measured band gap, though 0.3 above one edge of absorption."}, "notes": ["Coordinates of k are in the reciprocal axes of the conventional cell."], "values": {"band_gap_eV": 6.43, "gap_type": "direct", "valence_top_at": "zone-boundary point k = (0.5, 0.5, −0.5)", "conduction_bottom_at": "zone-boundary point k = (0.5, 0.5, −0.5)", "least_direct_gap_eV": 6.43, "band_gap_with_spin_orbit_eV": 6.43}, "structure": {"cell": {"a": 8.602, "b": 5.482, "c": 20.614, "beta": 99.85}, "sites": [["C", "8f", 0.0108, 0.1012, 0.1183], ["C", "8f", 0.0709, 0.2876, 0.345], ["C", "8f", 0.1048, 0.0503, 0.9285], ["H", "8f", 0.0676, 0.3005, 0.561], ["H", "8f", 0.0856, 0.0195, 0.6526], ["H", "8f", 0.0888, 0.1949, 0.0895], ["H", "8f", 0.1202, 0.3517, 0.9864], ["H", "8f", 0.1389, 0.1944, 0.3119], ["H", "8f", 0.152, 0.3976, 0.3795], ["H", "8f", 0.1586, 0.3735, 0.2049], ["O", "8f", 0.1402, 0.2542, 0.7782], ["O", "8f", 0.2452, 0.0117, 0.4446], ["N", "8f", 0.0471, 0.2505, 0.9523], ["N", "8f", 0.0496, 0.4496, 0.1915], ["S", "4e", 0, 0.614, 0.25]], "relaxed_in": "r²SCAN+rVV10", "starting_structure": "a measured one from the Crystallography Open Database"}, "ground_state": {"method": "r²SCAN+rVV10", "program": "dft", "energy_above_hull_meV_per_atom": 143, "band_gap_eV": 5.22, "magnetic_order": "none"}, "notes_on_the_results": {"notes": ["Spin–orbit coupling doesn't change the gap in r²SCAN on this structure, and so is taken not to change HSE06's.", "The remaining notes are on the crystal's structure and ground state.", "Its volume ends 6% smaller than in the measured structure from which it began. The calculation leaves out thermal and zero-point expansion."]}, "run_times": {"this_property": ["HSE06 single point with band energies (58 atoms, 15 k-points, bands at 6 k-points): 33 s on 16 vCPUs (AMD EPYC).", "r²SCAN single point, 2 runs (58 atoms): 12 s (21 k-points) and 28 s (100 k-points) on 4 vCPUs.", "r²SCAN single point with band energies, 2 runs (58 atoms, 21 k-points): 30 s (bands at 45 k-points) and 70 s (bands at 58 k-points) on 4 vCPUs.", "r²SCAN+SOC single point with band energies (58 atoms, 21 k-points, with a search for the band edges over many further k-points): 55 s on 16 vCPUs (Intel Xeon).", "Together these used 33 vCPU-minutes.", "Of these, the runs added for a study of the band edges with spin–orbit coupling (methods run: r²SCAN, r²SCAN+SOC) used 24 vCPU-minutes.", "A calculation may also rest on runs that weren't added for it."]}}